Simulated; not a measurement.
{"formula": "CsMnBr3", "space_group": "P6_3/mmc", "property": "relaxed structure and ground state", "method": {"name": "BLYP", "program": "dft", "in_general": "The crystal is relaxed with density functional theory in a plane-wave PAW code, using BLYP, a GGA functional, with spin. DFT starts from a learned potential's guess (PET-MAD or PET-OMat) where that lies near the starting structure, and from the starting structure too where the guess goes far. A few collinear magnetic orders are tried wherever a moment survives, and the relaxation keeps the starting symmetry unless such an order lowers it. All this is at 0 K, for perfectly ordered crystals, without zero-point energy, spin–orbit coupling, a Hubbard U or long-range dispersion forces."}, "values": {"volume_Å3_per_atom": 37.96, "density_g_per_cm3": 3.74, "formation_energy_eV_per_atom": -1.305, "band_gap_eV": 2.15, "least_direct_gap_eV": 2.17, "magnetic_order": "antiferromagnetic", "net_spin_moment_μB_per_formula_unit": 0.0, "largest_atomic_spin_moment_μB": 4.4}, "structure": {"cell": {"a": 8.078, "c": 6.719}, "sites": [["Cs", "2c", "1/3", "2/3", 0.25], ["Mn", "2a", 0, 0, 0], ["Br", "6h", 0.8451, 0.6902, 0.25]], "relaxed_in": "BLYP", "starting_structure": "a measured one from the Crystallography Open Database", "before_relaxation": {"space_group": "P6_3/mmc", "cell": {"a": 7.618, "c": 6.519}, "sites": [["Cs", "2c", "1/3", "2/3", 0.25], ["Mn", "2a", 0, 0, 0], ["Br", "6h", 0.847, 0.694, 0.25]]}}, "measured": ["Measured at an unlisted temperature: a = 7.618 Å and c = 6.519 Å (Seifert and Dau, Zeitschrift für anorganische und allgemeine Chemie 391, 302, 1972; COD 1532232). The relaxed volume is 15.9% larger. In the measured cell, the relaxed fractional coordinates put every atom within 0.03 Å of its measured place."], "notes_on_the_results": {"notes": ["Relaxed CsMnBr₃: space group P6_3/mmc, 10 atoms in the primitive cell, 37.96 Å³ per atom, 3.74 g/cm³", "Neighbours: Cs has 12 Br (6 at 4.04 and 6 at 4.19 Å) [CsBr₁₂ anticuboctahedron]. Mn has 6 Br at 2.74 Å [MnBr₆ octahedron, angles 86 to 94°]. Br has 2 Mn at 2.74 Å (76° apart) and 4 Cs (2 at 4.04 and 2 at 4.19 Å). The shortest Mn–Mn distance is 3.36 Å.", "Formation energy: −1.305 eV per atom, from bcc Cs (space group Im-3m), α-Mn (space group I-43m, taken as ferrimagnetic, unlike the real metal) and solid Br₂ (space group Cmce).", "Magnetism: antiferromagnetic, with no net moment. Spins are opposed in all of the Mn–Mn pairs at 3.36 Å. The spins form alternating (102) layers, 3.0 Å apart. The moments within atomic spheres, whose radii are about 0.4 of each atom's shortest bond and so grow with it, are Mn ±4.40 μB.", "This is the lowest state found from six collinear starts. On the structure relaxed from parallel spins, rougher runs with fewer k-points give the states these energies in meV per Mn, by the share of Mn–Mn pairs that are opposed: this order (all at 3.39 Å and 2/3 at 8.08 Å), −35; all at 3.39 Å and none at 8.08 Å, −35; half at 3.39 Å and 2/3 at 8.08 Å, −19.6; half at 3.39 Å and none at 8.08 Å, −18.7; parallel, 0. With each relaxed and with the full k-points, this state lies 37 meV per Mn below parallel spins. The list leaves out further states, from −1.5 up.", "Band gap (BLYP): 2.15 eV, indirect. The least direct gap is 2.17 eV. That is in the zone of the magnetic cell, which is twice as large as the crystal's primitive cell and folds its bands."]}, "run_times": {"this_calculation": ["BLYP single point, 10 runs (spin-polarised): from 6 s (10 atoms, 36 k-points) to 26 s (20 atoms, 24 k-points, light settings) on 4 vCPUs, summing to 1.9 min.", "BLYP relaxation, 2 runs (10 atoms, 80 k-points, spin-polarised): 30 s (4 steps) and 2.3 min (6 steps) on 4 vCPUs.", "BLYP relaxation, 3 runs (spin-polarised): from 9 s (10 atoms, 150 k-points, 2 steps) to 23 s (20 atoms, 18 k-points, 6 steps) on 16 vCPUs (AMD EPYC), summing to 47 s.", "BLYP single point with band energies, 2 runs (20 atoms, 48 k-points, spin-polarised): 19 s (bands at 33 k-points) and 34 s (bands at 72 k-points) on 16 vCPUs (AMD EPYC).", "Together these used 45 vCPU-minutes."]}}